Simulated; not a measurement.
{"formula": "YbCr2Al20", "space_group": "Fd-3m", "property": "Bader charges", "method": {"name": "r²SCAN, with Bader's analysis of the density", "program": "our DFT code", "known_error": "In our tests on over 100 crystals, our DFT code's and VASP's mean charges of an element differed by 0.01 e in the median, and by about 0.3 e at most, in perchlorates, where our DFT code's match a calculation with all the electrons."}, "notes": ["Sites are numbered by element in the order of the structure's list, and are given only where an element's atoms differ by 0.05 e or more.", "A Bader charge is not an oxidation state: in a salt it's usually smaller, and in an alloy it also counts how the atoms share the space.", "Our own script averages the atoms' charges, and gives any maximum of the density on a bond between two like atoms of a non-metal or metalloid to those atoms.", "Electrons between the atoms, as in an electride, count as an atom's unless the density has a maximum there.", "The values leave out spin–orbit coupling.", "The remaining notes are on the crystal's structure and ground state.", "r²SCAN binds trivalent Yb too weakly, by about 0.6 eV for each Yb atom beyond its usual error, and divalent YbCl₂ by 0.4, in our tests against measurement. It also puts Yb's filled 4f levels too high, which narrows the gap of a compound of divalent Yb or closes it.", "r²SCAN can give a metal moments that are too large, or that the real one lacks, and can choose the wrong order."], "structure": {"origin_choice": 2, "cell": {"a": 14.33}, "sites": [["Yb", "8a", 0.125, 0.125, 0.125], ["Cr", "16d", 0.5, 0.5, 0.5], ["Al", "16c", 0, 0, 0], ["Al", "48f", 0.4882, 0.125, 0.125], ["Al", "96g", 0.0587, 0.0587, 0.3257]], "relaxed_in": "r²SCAN", "starting_structure": "a measured one from the Crystallography Open Database"}, "values": {"mean_charges_e": {"Yb": 1.23, "Cr": -1.61, "Al": 0.1}, "charges_of_unlike_sites_e": {"Al1": 0.02, "Al2": 0.25, "Al3": 0.04}, "mean_basin_volumes_Å3": {"Yb": 15.8, "Cr": 19.1, "Al": 15.7}}, "ground_state": {"method": "r²SCAN", "program": "our DFT code", "energy_above_hull_meV_per_atom": 0, "magnetic_order": "ferromagnetic"}, "run_times": {"this_property": ["Our DFT code, r²SCAN single point with Bader charges (46 atoms, 5×5×5 k-mesh, spin-polarised): 3.5 min on 16 vCPUs (AMD EPYC)."]}}